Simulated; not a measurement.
{"formula": "TaNbPd2B2", "space_group": "Amm2", "property": "electric field gradients and quadrupole couplings", "method": {"name": "r²SCAN", "program": "our DFT code", "known_error": "In our tests on 74 crystals, 83 quadrupole couplings of various elements lay typically 10% from the measured ones, and within 25% four times in five, though small ones can be far off."}, "notes": ["The gradients are for atoms at rest. Vzz is the tensor's principal value of largest size. A coupling is the size of eQVzz/h, for the isotope's tabulated quadrupole moment Q (Stone, IAEA, INDC(NDS)-0833, 2021). A site's number counts its element's sites in the structure's order.", "Spin–orbit coupling is left out, which can move the gradients at and beside Ta. In our tests it moved some heavy elements' by next to nothing, and Bi's in Bi₂Se₃ by over half."], "caution": "Some of these results are doubtful; see the notes after them.", "values": {"sites": {"Ta": {"Vzz_1e21_V_per_m2": -4.72, "asymmetry": 0.3, "isotope": "181Ta", "quadrupole_coupling_size_MHz": 362, "highest_NQR_line_MHz": 76.8}, "Nb": {"Vzz_1e21_V_per_m2": -2.25, "asymmetry": 0.52, "isotope": "93Nb", "quadrupole_coupling_size_MHz": 17.4, "highest_NQR_line_MHz": 2.83}, "Pd1": {"Vzz_1e21_V_per_m2": -1.64, "asymmetry": 0.7, "isotope": "105Pd", "quadrupole_coupling_size_MHz": 26.2, "highest_NQR_line_MHz": 7.29}, "Pd2": {"Vzz_1e21_V_per_m2": 1.56, "asymmetry": 0.82, "isotope": "105Pd", "quadrupole_coupling_size_MHz": 24.9, "highest_NQR_line_MHz": 6.78}, "B1": {"Vzz_1e21_V_per_m2": 0.09, "asymmetry": 0.43, "Vzz_axis": "along c", "isotope": "11B", "quadrupole_coupling_size_MHz": 0.092, "highest_NQR_line_MHz": 0.047}, "B2": {"Vzz_1e21_V_per_m2": 0.12, "asymmetry": 0.6, "Vzz_axis": "along c", "isotope": "11B", "quadrupole_coupling_size_MHz": 0.116, "highest_NQR_line_MHz": 0.062}}}, "structure": {"cell": {"a": 3.103, "b": 3.38, "c": 14.212}, "sites": [["Ta", "2a", 0, 0, 0], ["Nb", "2b", 0.5, 0, 0.1802], ["Pd", "2a", 0, 0, 0.7881], ["Pd", "2b", 0.5, 0, 0.3938], ["B", "2a", 0, 0, 0.6208], ["B", "2b", 0.5, 0, 0.5591]], "relaxed_in": "r²SCAN", "starting_structure": "a calculated one from the Open Quantum Materials Database"}, "ground_state": {"method": "r²SCAN", "program": "our DFT code", "energy_above_hull_meV_per_atom": 10, "magnetic_order": "none"}, "notes_on_the_results": {"notes": ["By Löwdin's projections, B1's p orbital along the axis of Vzz holds 0.93 electrons, and the two across it 0.88 each on average; B2's p orbital along the axis of Vzz holds 0.93 electrons, and the two across it 0.89 each on average. These counts move charge from anions to cations, so they compare only between sites with like neighbours, and to about 0.03 electron. In our tests an imbalance of under 0.2 electron followed the gradient poorly.", "The gradient at Pd1 and Pd2 is what is left of large parts that cancel. In our repeats of gradients over 0.3 × 10²¹ V/m² that passed our other checks, our DFT code's and VASP's sizes differed by over a quarter at 3 of 36 sites of Pd and 12 of 55 of Pt.", "At Ta, Nb, Pd1 and Pd2, a coarser mesh of k-points may change the gradient by up to a quarter, or by 0.04 × 10²¹ V/m² where it is small.", "Where the asymmetry is near 1, Vzz's sign and axis say little."]}, "run_times": {"this_property": ["Our DFT code, r²SCAN single point with electric field gradients (6 atoms, 4,992 k-points): 20 s on 16 vCPUs (AMD EPYC).", "Our DFT code, r²SCAN single point with electric field gradients (6 atoms, 2,560 k-points): 40 s on 4 vCPUs (AMD EPYC).", "Our DFT code, r²SCAN single point (6 atoms, 1,200 k-points): 24 s on 4 vCPUs (AMD EPYC).", "Together these used 9.6 vCPU-minutes."]}}